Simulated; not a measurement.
{"formula": "Ba5Dy8Zn4O21", "space_group": "I4/m", "property": "large polarons", "method": {"name": "r²SCAN, by Fröhlich's model and Feynman's solution of it, from the band masses, the Born charges and the vibrations at Γ", "program": "our DFT code", "known_error": "In our tests on six simple semiconductors and halides, the electrons' coupling lay within 20% of the value that follows from measurements in five (listed by Devreese, arXiv:cond-mat/0004497) and was half of it in CuCl (whose measured phonon we took from memory), and holes, edges of d or f bands and compounds of Pb, Bi or Po weren't tested; none of those tests used our PAW files with 4f in the core."}, "notes": ["With 4f held in the core, the band edges are those of the other electrons, and the real crystal may have a 4f level between them.", "Masses are in electron masses, at the polar phonons' energy from each band edge, and α is the Fröhlich coupling. The model leaves out short-range forces, which can trap a carrier whatever its α.", "Here k is in the reciprocal vectors of the cell that is given.", "The remaining notes are on the crystal's structure and ground state.", "Dy is calculated as trivalent, with its 4f electrons held in the core, so their moment and levels are left out. Its PAW file is pslibrary's, regenerated with an added f projector that was set by agreement with VASP.", "The gap in r²SCAN is usually too narrow, but the 4f levels that are left out, above all Pr's and Tb's, can really lie inside a wide gap, and make the real one narrower still."], "values": {"electron_frohlich_coupling": 4.21, "electron_polaron_binding_meV": 264, "electron_polaron_mass_m_e": 8.1, "hole_frohlich_coupling": 3.62, "hole_polaron_binding_meV": 225, "hole_polaron_mass_m_e": null, "mean_longitudinal_polar_phonon_meV": 59}, "structure": {"cell": {"a": 13.743, "c": 5.701}, "sites": [["Ba", "2a", 0, 0, 0], ["Ba", "8h", 0.1392, 0.4649, 0], ["Dy", "8h", 0.1676, 0.7527, 0], ["Dy", "8h", 0.3571, 0.5881, 0], ["Zn", "8h", 0.0406, 0.2509, 0], ["O", "2b", 0, 0, 0.5], ["O", "8h", 0.037, 0.6284, 0], ["O", "16i", 0.0476, 0.8221, 0.2491], ["O", "16i", 0.1476, 0.2583, 0.2467]], "relaxed_in": "r²SCAN", "starting_structure": "a measured one from the Crystallography Open Database"}, "ground_state": {"method": "r²SCAN", "program": "our DFT code", "energy_above_hull_meV_per_atom": 0, "magnetic_order_without_4f_moments": "none"}, "notes_on_the_results": {"notes": ["ε∞ is 4.20 and ε₀ is 18.6, and 1/ε∞ − 1/ε₀, as a mean over directions, is 0.185. The longitudinal polar modes that screen most lie between 49 and 72 meV.", "Electrons, at the zone-boundary point k = (0.5, 0.5, 0): the conductivity mass is 2.2, and α uses ⟨√m⟩² = 2.2. Summed over the polar modes, α is 4.21, and with a mean phonon of 59 meV the length √(ħ/2mω) is 5.4 Å. The polaron is bound by 264 meV, and its mass is 8.1. With the band's anisotropy, the coupling adds to the polaron's mass, to first order, as α = 5.44 would in a round band. By direction and band, the masses run from about 0.93 to 7.7 or more, so one mass stands for them only roughly. So heavy a carrier, with so short a length, may really be a small polaron, which this model doesn't describe.", "Holes, at the zone-boundary point k = (1, 0, 0): the conductivity mass is 1.4, and α uses ⟨√m⟩² = 1.6. Summed over the polar modes, α is 3.62, and with a mean phonon of 59 meV the length √(ħ/2mω) is 6.3 Å. The polaron is bound by 225 meV, and its mass is 4.5. With the band's anisotropy, the coupling adds to the polaron's mass, to first order, as α = 5.14 would in a round band. By direction and band, the masses run from about 0.48 to 6.7 or more, so one mass stands for them only roughly. The band is no ellipsoid, and by a rough estimate its warping could change the polaron's mass by over a fifth. So the polaron's mass counts as no value.", "Each band within 0.12 eV of an edge is calculated out to 0.4 Å⁻¹ from it, and interpolated smoothly between the calculated directions. The conductivity mass is from the carriers' mean squared speed in those bands, by Boltzmann's weights. Their kT is set to two fifths of the phonons' energy, so that a parabolic band's current would be carried at that energy.", "For the coupling and the range of masses, a band is taken as a parabola in each direction, which understates α and the polaron's mass where it flattens further out. Where it doesn't reach the phonons' energy, the parabola is fitted where it comes nearest to that, and is rough. In the coupling, a split-off band counts by its Boltzmann factor at 300 K, or is left out if it's over 0.04 eV away and flat in some direction. A polaron's mass is the conductivity mass times the factor that Feynman's whole solution gives for the ellipsoid that best fits its band."]}, "run_times": {"this_property": ["Our DFT code, r²SCAN DFPT Γ-point phonons, permittivity and Born charges with their ground state (38 atoms, 24 k-points, 24-point k-mesh for the field's response in a reduced basis): 42 min on 16 vCPUs (Intel Xeon).", "Our DFT code, r²SCAN single point with band energies, 2 runs (38 atoms, 24 k-points): 31 s (bands at 49 k-points) and 61 s (bands at 91 k-points) on 16 vCPUs (Intel Xeon).", "Our DFT code, r²SCAN single point with band energies (38 atoms, 24 k-points, bands at 338 k-points): 2.9 min on 16 vCPUs (Intel Xeon).", "Together these used 12 vCPU-hours."]}}